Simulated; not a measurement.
{"formula": "ScWN3", "space_group": "P2_1/m", "property": "dielectric response", "method": {"name": "r²SCAN perturbation theory, at 0 K", "program": "dft"}, "notes": ["In our tests on crystals that have gaps under 1.5 eV and no Pb or Bi, the electronic permittivity was up to 40% off.", "The indices and the reflectance, at normal incidence, hold well below the gap and above the vibrations, and the polarisability is by Clausius and Mossotti's relation. A single permittivity is a mean over directions, and the single index and the reflectance follow from the mean electronic permittivity. The principal indices are listed lowest first, and the birefringence is their spread.", "Tensors have x along a and y in the plane of a and b, and a Born tensor is that of the atom at its site's listed position, with a row for each direction of the field. An element's sites are numbered in the structure's order.", "The listed frequencies are harmonic, at Γ and transverse, with each degenerate set given once. Stability away from Γ wasn't calculated.", "The values leave out spin–orbit coupling.", "The remaining notes are on the crystal's structure and ground state.", "The gap in r²SCAN is typically 20 to 30% too narrow, by our tests."], "caution": "Some of these results are doubtful; see the notes after them.", "values": {"static_permittivity": 22.2, "electronic_permittivity": 7.75, "ionic_permittivity": 14.4, "refractive_index": 2.78, "principal_refractive_indices": [2.535, 2.845, 2.953], "birefringence": 0.418, "reflectance_below_the_gap": 0.222, "electronic_polarisability_Å3_per_formula_unit": 11.2, "static_permittivity_tensor": [[25.9, 0, 7.7], [0, 20.5, 0], [7.7, 0, 20.1]], "electronic_permittivity_tensor": [[7.65, 0, 0.73], [0, 8.72, 0], [0.73, 0, 6.87]], "born_charges_e": [{"site": "Sc", "mean": 3.79, "tensor": [[4.92, 0, 0.26], [0, 3.41, 0], [0, 0, 3.03]]}, {"site": "W", "mean": 6.08, "tensor": [[4.79, 0, 1.04], [0, 7.72, 0], [1.53, 0, 5.74]]}, {"site": "N1", "mean": -3.32, "tensor": [[-4.57, 0, -2.46], [0, -2.16, 0], [-1.36, 0, -3.22]]}, {"site": "N2", "mean": -2.87, "tensor": [[-4.02, 0, 1.67], [0, -1.72, 0], [0.74, 0, -2.86]]}, {"site": "N3", "mean": -3.68, "tensor": [[-1.12, 0, -0.52], [0, -7.24, 0], [-0.92, 0, -2.69]]}], "infrared_active_frequencies_cm-1": [146, 154, 236, 302, 323, 335, 429, 512, 621, 633, 672, 926], "permittivity_that_each_adds": [4.26, 0.44, 1.59, 0.43, 0.86, 0.79, 0.45, 0.98, 0.35, 2.62, 1.47, 0.2], "other_optical_frequencies_cm-1": [80, 109, 156, 232, 275, 295, 351, 384, 434, 449, 536, 615, 740, 748, 974], "highest_polar_longitudinal_frequency_cm-1": 977}, "structure": {"cell": {"a": 5.458, "b": 3.319, "c": 7.559, "beta": 99.1}, "sites": [["Sc", "2e", 0.2328, 0.25, 0.4198], ["W", "2e", 0.3237, 0.25, 0.8229], ["N", "2e", 0.0397, 0.25, 0.6559], ["N", "2e", 0.5338, 0.25, 0.654], ["N", "2e", 0.6948, 0.25, 0.0559]], "relaxed_in": "r²SCAN", "starting_structure": "a calculated one from the Alexandria database"}, "ground_state": {"method": "r²SCAN", "program": "dft", "energy_above_hull_meV_per_atom": 28, "magnetic_order": "none"}, "notes_on_the_results": {"notes": ["The k-mesh may be coarse for the vibrations. It wasn't refined further, since a small error in their forces would change the static permittivity by under 4%.", "The least direct gap is only 1.47 eV in r²SCAN, whose gaps are usually too narrow, so the electronic permittivity and the figures that grow with it may be too large. In our tests r²SCAN's ε∞ was 7% above measurement in GaAs, but 29% in Cu₂O, whose band edge has d states.", "Of the 14.4 that the ions add to the mean permittivity, 4.26 comes from the vibration at 146 cm⁻¹ (kinetic energy 61% N and 34% Sc), 2.62 from that at 633 cm⁻¹ (92% N) and 1.59 from that at 236 cm⁻¹ (43% Sc, 41% N and 16% W). The polar vibrations' mean frequency, weighted by what each adds and taken over inverse squares, is 226 cm⁻¹.", "The lowest optical vibration's kinetic energy is 88% W, and the highest one's 97% N.", "The structure's symmetry forbids piezoelectricity."], "on_the_method": {"known_error": "In our tests against measurements, in r²SCAN, electronic permittivities over 5, in transition metals' compounds, were typically 16% too high (12 crystals), and static ones from 20 to 40 were 16% off (20, mostly measured at room temperature)."}}, "run_times": {"this_property": ["r²SCAN DFPT Γ-point phonons, permittivity and Born charges with their ground state (10 atoms, 168 k-points, further k-points of its own for the field's response): 91 s on 16 vCPUs (Intel Xeon)."]}}